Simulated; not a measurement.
{"material": "amorphous Ge₂₃S₆₇.₈Te₉.₂", "family": "chalcogenide glasses", "design": {"Ge": 23, "As": 0, "Sb": 0, "Si": 0, "Ga": 0, "chalcogens": {"S": 88, "Te": 12}}, "nominal_atomic_percent": {"Ge": 23, "S": 67.76, "Te": 9.24}, "method": "A learned potential (a NEP fitted to r²SCAN-D3) cooled 16 melts of about 400 atoms from 1400 K at 0.5 K/ps in LAMMPS. The melts were cooled under 0.1 GPa, which was then released. The densities and neighbours are the potential's, at 300 K, over the 16 that stayed amorphous. The mean coordination counts an atom's neighbours, which lie within 1.18 times the sum of the covalent radii. The neighbours are counted in the same way. The rest are means over small cells, which the potential quenched faster. r²SCAN-D3 in the DFT code relaxed the atoms without spin, in a cell whose volume the potential had set, and HSE06 was run on the result. A gap lies between a cell's highest filled and lowest empty levels at Γ. The gap without tail states leaves about four orbitals per hundred atoms out of each band. The formation energy is from the elements' crystals, with no correction. The quench is many orders of magnitude faster than any real melt's, and the glass has no hydrogen or pores, so a deposited film may be denser or lighter. This composition may crystallise or unmix when it is really melted. In tests r²SCAN-D3 lowered the potential's resting cells by 20 to 75 meV/atom, so the potential's structures are approximate.", "check_against_measurements": {"summary": "This method's density was compared with 44 bulk chalcogenide glasses. It was 5% low on average and 12% low at worst, and a change between any two was off by 4.4% (root mean square). Between like glasses of one series it did no better than keeping the volume of an atom constant. The error follows the composition, for a reason that is unchecked. Ge–As–Se glasses with at most 25% Ge and at least 60% Se were 6 to 10% too light and GeS₂ 12%, while selenides with 33 to 40% Ge were within 2%, glasses with Ga within about 3%, and tellurides 0 to 5% too light. The number density is the same quantity over the known mean mass, so it has the same errors. No deposited film was compared, and nor was any gap, formation energy or coordination number.", "properties": {"density": {"bar": "met", "least_change_taken_as_resolved": "13%"}, "number density": {"bar": "met", "least_change_taken_as_resolved": "13%"}}}, "density_g_per_cm3": {"mean": 2.722, "standard_error": 0.009}, "atoms_per_nm3": {"mean": 32.632, "standard_error": 0.105}, "mean_coordination": {"mean": 2.477, "standard_error": 0.003}, "formation_energy_ev_per_atom": {"mean": -0.168, "standard_error": 0.002}, "r2scan_gap_ev": {"mean": 0.949, "standard_error": 0.257}, "r2scan_gap_without_tail_states_ev": {"mean": 2.023, "standard_error": 0.056}, "hse06_gap_ev": {"mean": 1.359, "standard_error": 0.354}, "hse06_gap_without_tail_states_ev": {"mean": 2.63, "standard_error": 0.077}, "each_glass_density_g_per_cm3": [2.747, 2.724, 2.721, 2.709, 2.642, 2.705, 2.73, 2.706, 2.749, 2.707, 2.676, 2.748, 2.726, 2.803, 2.723, 2.728], "neighbours": {"Ge": {"Ge": {"number": 0.041, "distance_angstrom": 2.785}, "S": {"number": 3.974, "distance_angstrom": 2.245}, "Te": {"number": 0.026, "distance_angstrom": 2.621}}, "S": {"Ge": {"number": 1.349, "distance_angstrom": 2.245}, "S": {"number": 0.434, "distance_angstrom": 2.055}, "Te": {"number": 0.215, "distance_angstrom": 2.439}}, "Te": {"Ge": {"number": 0.064, "distance_angstrom": 2.621}, "S": {"number": 1.573, "distance_angstrom": 2.439}, "Te": {"number": 0.466, "distance_angstrom": 2.838}}}, "small_cells": {"asked": 6, "relaxed": 6, "with_hse06": 6, "whose_relaxation_ended_early": 0, "with_crystalline_order": 0}, "run_times": ["a learned potential's quench at 0.5 K/ps in LAMMPS, 4 melts to a run, 4 runs (400 atoms): 7,687 to 7,857 s each on 4 vCPUs (AMD EPYC).", "a learned potential's quench of 6 small cells in LAMMPS (78 atoms): 297 s on 4 vCPUs (AMD EPYC).", "r²SCAN-D3 relaxation, 6 runs (78 to 80 atoms): 158 to 289 s each on 16 vCPUs (AMD EPYC, Intel Xeon).", "r²SCAN-D3 single point, 6 runs (78 to 80 atoms): 12 to 16 s each on 16 vCPUs (AMD EPYC).", "HSE06 single point, 6 runs (78 to 80 atoms): 19 to 30 s each on 16 vCPUs (AMD EPYC, Intel Xeon)."]}